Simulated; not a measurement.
{"material": "amorphous SiO₂/largely crystalline HfO₂ with an oxide layer of 50% Al and 50% Na", "family": "dipole layers between amorphous silica and largely crystalline hafnia", "design": {"dopant": "Na", "codopant": "Al", "share": 50}, "added_cations_1e14_per_cm2": {"Al": 3.63, "Na": 3.63}, "method": "Learned potentials made this structure. NEP89 quenched the two films, and PET-MAD relaxed them, and then, with every mass set to 25 u, melted the middle of the stack at 5000 K, held it at 3200 K for 4.5 ps, cooled it to 1400 K in 9 ps and then to 100 K, and relaxed it. r²SCAN at 500 eV (PAW, Γ point, dipole correction) then relaxed it for up to 12 steps, towards 0.12 eV/Å. Atoms tagged 0 stayed where the potentials put them, and those tagged 2 moved as one body. The undoped stacks' and crystalline oxides' values were calculated beforehand in the DFT code, with the same PAW files. A threshold shift is the vacuum step of a blank, which is the same stack with a layer of HfO₂, less this stack's.", "check_against_measurements": "This method missed its check: for six elements, differences between mean shifts were 0.32 V off, where 0.25 was allowed and predicting no change gives 0.44. That supports a large change's direction, and not its size. The other quantities are unchecked. Measured with Al alone, in other stacks: +40 mV for each 10¹⁴/cm² (Suarez-Segovia et al., IEEE Electron Device Letters), and +0.12 V for 0.56 nm of its oxide (Zheng et al., IEEE Transactions on Electron Devices, 2022). No measured shift was compared for Na.", "limits": "There is no silicon channel, gate metal or fixed charge, and the layer was put at the interface by hand. The potentials have no explicit long-range electrostatics. PET-MAD's energies favour large dipoles more than r²SCAN's do, so it probably exaggerates differences between layers. The slab's free faces can set its gap. The melt's height is fixed by an assumed volume for each oxide, which the added thickness mostly repeats.", "note": "This is one small glass. Its step scatters from glass to glass by 0.6 to 1.2 V, depending on the layer, so only the mean of many is a prediction. A state's shares are as the DFT code divides it among the atoms, and another division would give other shares.", "zero_of_the_shifts": "The blank only adds HfO₂ to HfO₂, which should shift nothing, yet its vacuum step lies 0.26 ± 0.05 V from that of the stack with no layer, for an unknown cause. So the zero of these shifts is unsure by about that much, and those from the blank were mostly more negative than the measured ones.", "threshold_shift_of_all_cells_V": {"mean": -0.811, "standard_error": 0.077, "cells": 125, "mean_from_the_stack_with_no_layer": -0.545}, "r2SCAN": {"vacuum_step_hafnia_less_silica_eV": 0.092, "slab_gap_eV": 3.837, "highest_filled_state_shares": {"O": 0.95, "Si": 0.0, "Hf": 0.05, "Al": 0.0, "Na": 0.0}, "lowest_empty_state_shares": {"O": 0.65, "Si": 0.19, "Hf": 0.08, "Al": 0.02, "Na": 0.06}, "threshold_shift_V": -1.461, "largest_force_left_eV_per_angstrom": 0.087, "dopants": {"Al": {"effective_coordination_number": 3.82, "oxygen_bond_angstrom": 1.779, "share_of_its_oxygens_on_Si": 0.4, "share_of_its_oxygens_on_Hf": 0.67}, "Na": {"effective_coordination_number": 4.73, "oxygen_bond_angstrom": 2.421, "share_of_its_oxygens_on_Si": 0.35, "share_of_its_oxygens_on_Hf": 0.75}}, "Si_O_Si_bridges": 42, "oxygens_on_one_Si": 12, "O_O_bonds": 0}, "structure_from_the_learned_potentials": {"cell_angstrom": [10.5, 10.5, 28.0], "elements": "O O Si O O O O Si Si O O Si O O O Si O O Si Si Si O O Si O O O Si O O Si Si O O O O O Si Si O O O Si Si O O Si O O Si O O O O O O O O O Si O Si Si O O O O Si Si O O Si Hf O O O Hf Hf O O O Hf O Hf O Hf Hf O O Hf Hf O O O O Hf O O O O Hf Hf O Hf Hf O O O O O O O O O Hf Hf Hf Hf O O O O O Hf O O Hf O O O O Hf O O O Hf Hf O O O Hf O O O Al O O Na Na O Al Na O O O Al O Al O Na", "tags": "1000101110101100011011011111001100111011010100010001010111100101000010001122121211112122222221222112121221121122111212221221111111121222112212211111111111111111", "positions_angstrom": [[9.504, 2.948, 9.803], [0.514, 7.755, 7.864], [7.578, 5.099, 5.903], [5.448, 2.96, 7.257], [10.432, 1.013, 11.207], [6.96, 9.418, 5.686], [9.69, 5.25, 11.595], [8.08, 2.994, 10.613], [2.542, 0.641, 9.181], [1.35, 4.02, 5.319], [1.049, 9.733, 13.442], [0.034, 3.964, 6.303], [1.278, 1.627, 9.066], [9.405, 8.952, 12.164], [3.249, 5.728, 5.549], [6.077, 6.374, 8.157], [7.47, 6.648, 5.329], [9.645, 6.245, 9.283], [10.289, 1.545, 9.696], [3.808, 7.034, 6.313], [5.106, 5.036, 10.598], [7.029, 1.821, 10.174], [5.039, 7.69, 5.484], [9.953, 9.588, 13.604], [1.458, 6.648, 11.911], [9.321, 0.554, 13.839], [7.742, 9.725, 10.203], [6.09, 5.451, 13.538], [6.71, 7.757, 7.59], [0.316, 5.029, 7.495], [6.614, 0.29, 9.684], [3.909, 9.782, 11.353], [4.504, 6.445, 7.687], [2.979, 3.756, 7.39], [8.4, 2.842, 12.199], [2.729, 0.25, 10.734], [7.684, 4.534, 10.227], [4.164, 3.02, 8.214], [8.69, 5.809, 10.482], [10.462, 5.975, 13.925], [4.05, 3.232, 5.066], [1.905, 6.308, 9.415], [5.555, 2.891, 5.651], [0.484, 5.476, 12.48], [9.461, 0.794, 8.497], [3.743, 1.508, 8.623], [9.966, 0.881, 6.967], [5.232, 10.246, 10.46], [0.534, 10.145, 6.655], [2.902, 4.169, 5.799], [2.411, 9.718, 8.394], [5.875, 6.185, 9.734], [6.595, 4.036, 5.139], [5.892, 4.818, 12.042], [0.008, 2.388, 6.691], [5.087, 6.79, 13.708], [3.808, 9.982, 12.952], [3.722, 5.649, 11.145], [3.302, 8.264, 10.908], [0.559, 6.25, 8.505], [9.084, 4.483, 5.737], [7.949, 8.699, 11.448], [1.488, 8.949, 7.309], [4.673, 3.801, 9.603], [8.576, 0.774, 6.157], [6.12, 1.372, 5.476], [6.996, 5.216, 7.438], [7.029, 0.372, 6.412], [2.651, 6.767, 10.807], [2.605, 8.134, 6.423], [6.599, 0.377, 8.036], [6.583, 7.89, 5.965], [1.609, 1.63, 17.179], [10.166, 2.225, 17.806], [6.47, 5.445, 22.926], [1.551, 0.197, 21.12], [4.066, 3.355, 18.833], [2.662, 8.944, 21.402], [7.744, 4.098, 16.962], [9.328, 3.696, 20.921], [2.929, 5.15, 19.23], [0.969, 4.432, 15.05], [0.601, 10.364, 17.715], [9.055, 6.75, 15.312], [4.028, 1.947, 22.89], [2.084, 8.926, 17.524], [0.075, 0.194, 22.507], [4.081, 0.198, 20.926], [9.276, 1.947, 22.881], [2.665, 1.947, 21.41], [7.912, 5.445, 21.398], [9.275, 5.45, 22.877], [6.471, 8.94, 22.926], [4.814, 3.659, 17.062], [1.219, 1.945, 22.934], [5.326, 0.192, 22.511], [4.078, 3.694, 20.927], [2.902, 7.018, 17.282], [3.214, 0.227, 17.362], [6.797, 3.693, 21.119], [9.222, 7.087, 18.829], [5.325, 7.192, 22.504], [10.164, 2.952, 14.784], [5.326, 3.693, 22.512], [7.914, 1.944, 21.404], [10.463, 5.667, 16.312], [2.769, 5.402, 14.889], [1.548, 3.695, 21.12], [7.934, 5.523, 19.289], [5.273, 1.82, 19.065], [9.325, 7.194, 20.915], [6.798, 0.194, 21.116], [10.379, 5.168, 18.921], [2.202, 1.204, 15.18], [8.879, 3.746, 18.611], [0.073, 3.695, 22.509], [10.068, 2.183, 12.946], [2.662, 5.447, 21.404], [1.218, 5.448, 22.928], [9.33, 0.199, 20.919], [8.234, 7.491, 17.021], [4.076, 7.192, 20.92], [6.47, 1.941, 22.93], [4.535, 0.02, 18.861], [1.791, 3.753, 16.841], [0.584, 7.576, 18.159], [9.239, 0.373, 18.625], [8.136, 1.972, 19.307], [2.536, 2.108, 19.025], [2.849, 8.786, 15.452], [6.364, 8.79, 15.424], [0.073, 7.194, 22.501], [8.518, 8.956, 19.268], [1.545, 7.195, 21.109], [4.028, 8.943, 22.876], [7.912, 8.944, 21.396], [3.864, 6.9, 15.511], [8.111, 10.492, 17.094], [6.796, 7.194, 21.109], [1.22, 8.942, 22.926], [1.508, 5.617, 17.921], [9.277, 8.946, 22.872], [4.026, 5.448, 22.882], [1.055, 3.981, 12.833], [2.551, 10.145, 14.298], [5.963, 4.299, 14.633], [7.459, 6.396, 13.953], [8.422, 1.856, 15.795], [0.917, 9.337, 11.197], [6.777, 8.886, 12.512], [7.108, 9.033, 16.989], [4.872, 7.114, 18.791], [5.44, 6.236, 16.516], [7.954, 7.149, 10.965], [5.802, 9.2, 18.177], [6.401, 8.03, 13.933], [2.998, 9.04, 19.272], [6.128, 4.609, 16.427], [9.536, 8.528, 14.756], [4.021, 2.91, 15.059]]}, "structure_after_r2SCAN": {"cell_angstrom": [10.5, 10.5, 28.0], "elements": "O O Si O O O O Si Si O O Si O O O Si O O Si Si Si O O Si O O O Si O O Si Si O O O O O Si Si O O O Si Si O O Si O O Si O O O O O O O O O Si O Si Si O O O O Si Si O O Si Hf O O O Hf Hf O O O Hf O Hf O Hf Hf O O Hf Hf O O O O Hf O O O O Hf Hf O Hf Hf O O O O O O O O O Hf Hf Hf Hf O O O O O Hf O O Hf O O O O Hf O O O Hf Hf O O O Hf O O O Al O O Na Na O Al Na O O O Al O Al O Na", "tags": "1000101110101100011011011111001100111011010100010001010111100101000010001122121211112122222221222112121221121122111212221221111111121222112212211111111111111111", "positions_angstrom": [[9.52, 2.871, 9.893], [0.514, 7.755, 7.864], [7.578, 5.099, 5.903], [5.448, 2.96, 7.257], [10.401, 0.822, 11.178], [6.96, 9.418, 5.686], [9.6, 5.177, 11.623], [8.047, 2.919, 10.623], [2.555, 0.631, 9.203], [1.35, 4.02, 5.319], [1.015, 9.394, 13.381], [0.034, 3.964, 6.303], [1.284, 1.611, 9.103], [9.359, 8.754, 12.103], [3.249, 5.728, 5.549], [6.077, 6.374, 8.157], [7.47, 6.648, 5.329], [9.676, 6.213, 9.316], [10.295, 1.475, 9.721], [3.808, 7.034, 6.313], [5.118, 4.961, 10.581], [6.998, 1.75, 10.17], [5.039, 7.69, 5.484], [9.92, 9.318, 13.564], [1.446, 6.412, 11.859], [9.302, 0.295, 13.784], [7.693, 9.647, 10.218], [6.077, 5.138, 13.506], [6.71, 7.757, 7.59], [0.316, 5.029, 7.495], [6.586, 0.224, 9.688], [3.878, 9.667, 11.34], [4.504, 6.445, 7.687], [2.979, 3.756, 7.39], [8.322, 2.724, 12.209], [2.732, 0.192, 10.744], [7.683, 4.444, 10.153], [4.164, 3.02, 8.214], [8.669, 5.725, 10.456], [10.526, 5.75, 13.905], [4.05, 3.232, 5.066], [1.933, 6.259, 9.36], [5.555, 2.891, 5.651], [0.46, 5.253, 12.439], [9.461, 0.794, 8.497], [3.743, 1.508, 8.623], [9.966, 0.881, 6.967], [5.196, 10.152, 10.43], [0.534, 10.145, 6.655], [2.902, 4.169, 5.799], [2.411, 9.718, 8.394], [5.854, 6.128, 9.718], [6.595, 4.036, 5.139], [5.902, 4.596, 11.972], [0.008, 2.388, 6.691], [5.05, 6.454, 13.651], [3.776, 9.778, 12.938], [3.745, 5.581, 11.13], [3.232, 8.174, 10.864], [0.559, 6.25, 8.505], [9.084, 4.483, 5.737], [7.883, 8.566, 11.427], [1.488, 8.949, 7.309], [4.666, 3.75, 9.591], [8.576, 0.774, 6.157], [6.12, 1.372, 5.476], [6.996, 5.216, 7.438], [7.029, 0.372, 6.412], [2.638, 6.655, 10.788], [2.605, 8.134, 6.423], [6.599, 0.377, 8.036], [6.583, 7.89, 5.965], [1.464, 1.134, 17.129], [10.022, 1.688, 17.713], [6.322, 4.839, 22.853], [1.403, -0.409, 21.047], [3.966, 2.806, 18.762], [2.514, 8.338, 21.329], [7.602, 3.499, 16.919], [9.18, 3.09, 20.849], [2.816, 4.605, 19.174], [0.918, 4.108, 15.014], [0.461, 9.844, 17.616], [9.04, 6.45, 15.218], [3.88, 1.341, 22.818], [1.928, 8.398, 17.456], [-0.072, -0.412, 22.434], [3.933, -0.408, 20.853], [9.128, 1.341, 22.809], [2.517, 1.341, 21.338], [7.764, 4.839, 21.326], [9.127, 4.844, 22.805], [6.324, 8.334, 22.854], [4.71, 3.185, 16.994], [1.071, 1.339, 22.861], [5.179, -0.414, 22.438], [3.93, 3.088, 20.854], [2.72, 6.484, 17.148], [3.06, -0.326, 17.305], [6.649, 3.087, 21.046], [9.059, 6.509, 18.761], [5.177, 6.586, 22.432], [10.08, 2.673, 14.737], [5.178, 3.087, 22.439], [7.766, 1.338, 21.331], [10.382, 5.306, 16.253], [2.786, 4.913, 14.733], [1.4, 3.089, 21.048], [7.767, 4.944, 19.208], [5.122, 1.243, 18.97], [9.178, 6.588, 20.842], [6.65, -0.412, 21.044], [10.212, 4.595, 18.834], [2.101, 0.796, 15.154], [8.729, 3.156, 18.564], [-0.075, 3.089, 22.437], [9.977, 1.972, 12.911], [2.514, 4.841, 21.332], [1.07, 4.842, 22.855], [9.182, -0.407, 20.847], [8.119, 6.995, 16.922], [3.928, 6.586, 20.848], [6.323, 1.335, 22.858], [4.382, -0.559, 18.796], [1.656, 3.325, 16.77], [0.439, 7.055, 18.172], [9.107, -0.212, 18.566], [8.004, 1.37, 19.235], [2.399, 1.593, 18.932], [2.766, 8.324, 15.347], [6.196, 8.372, 15.409], [-0.075, 6.588, 22.429], [8.35, 8.375, 19.186], [1.397, 6.589, 21.037], [3.88, 8.337, 22.804], [7.764, 8.338, 21.324], [3.79, 6.442, 15.447], [7.984, 9.953, 17.036], [6.648, 6.588, 21.036], [1.072, 8.336, 22.854], [1.369, 5.112, 17.93], [9.129, 8.34, 22.799], [3.878, 4.842, 22.809], [0.932, 3.708, 12.718], [2.505, 9.759, 14.284], [5.938, 3.945, 14.548], [7.436, 6.098, 13.881], [8.369, 1.389, 15.776], [0.879, 9.213, 11.129], [6.724, 8.675, 12.516], [6.968, 8.507, 16.966], [4.71, 6.518, 18.726], [5.339, 5.764, 16.47], [7.874, 7.049, 10.865], [5.654, 8.617, 18.143], [6.327, 7.722, 13.88], [2.85, 8.449, 19.188], [6.039, 4.133, 16.371], [9.455, 8.267, 14.707], [3.87, 2.61, 14.954]]}, "run_times": ["melt and quench of 2 cells with the learned potential PET-MAD, 64 runs (160 atoms): 2,497 to 6,176 s each on 4 vCPUs (AMD EPYC, Intel Xeon).", "r²SCAN relaxation, 125 runs (160 atoms): 102 to 936 s each on 16 vCPUs (AMD EPYC, Intel Xeon).", "HSE06 single point, 4 runs (160 atoms): 386 to 855 s each on 16 vCPUs (AMD EPYC, Intel Xeon)."]}